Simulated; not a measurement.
{"formula": "Zr2Pt", "space_group": "I4/mcm", "property": "optical response and colour of a metal", "method": {"name": "r²SCAN", "program": "dft", "known_error": "In our tests on 21 metals, its reflectance near 633 nm missed the measured one by 4 percentage points in the median, but by 19 to 28 in copper, TiN and AuAl₂, and in an earlier test by 38 in VN."}, "notes": ["The spectrum is that of independent particles, without local fields or spin–orbit coupling. The free electrons' damping isn't calculated, but taken as 0.1 eV. The transitions between bands are smeared by 0.1 eV, and their lifetimes, which would smooth peaks and dips, are left out.", "A reflectance is a flat surface's at normal incidence, and the colour is that of its mirror reflection in daylight. They and ε are means over polarisations. The film is free-standing and has that mean ε, and the sunlight is AM1.5G. The sphere is far smaller than the wavelength, and a value for a range is a mean over photon energy. The dip is the lowest clear local minimum from 390 to 750 nm, and its place is only rough.", "The lowest plasmon is taken as the first energy at which ε₁ rises through zero with an ε₂ under 2, or under 5 if that zero is sharp. The strongest peak of energy loss can lie far higher. Over 8 eV ε₁ often grazes zero, so the plasmon can be many eV wide, and another zero could have counted. Its energy hasn't been tested against measurement."], "caution": "The crystal's structure or ground state is in some doubt; see the notes after the results.", "values": {"unscreened_plasma_energy_of_free_electrons_eV": 2.54, "least_unscreened_plasma_energy_over_polarisations_eV": 2.45, "polarisation_of_plasmon_and_onset": "none, as they are those of the mean ε", "lowest_plasmon_eV": 15.37, "interband_onset_eV": null, "reflectance_percent": {"450 nm": 52, "550 nm": 56, "633 nm": 58, "650 nm": 59}, "permittivity_at_633_nm": {"ε1": -4.0, "ε2": 20}, "dip_in_reflectance": {"wavelength_nm": 430, "reflectance_percent": 50}, "interband_ε2": {"0.5 eV": 122, "0.75 eV": 78, "1 eV": 41, "1.25 eV": 37, "1.5 eV": 31, "2 eV": 20, "3 eV": 15, "5 eV": 11}, "plasmonic_quality_−ε1/ε2_at_633_nm": 0.19, "colour_CIELAB": {"L*": 80, "a*": 0, "b*": 4, "C*": 4}, "sunlight_absorbed_by_an_opaque_piece_percent": 37, "daylight_through_a_10_nm_film_percent": 23, "width_of_hyperbolic_range_eV": 0.0, "absorption_of_a_small_sphere_in_water_um2_per_um3": {"400 to 700 nm": 15, "700 to 1350 nm": 4.3}, "mean_interband_ε2_from_800_to_2500_nm": 57}, "structure": {"cell": {"a": 6.659, "c": 5.494}, "sites": [["Zr", "8h", 0.1601, 0.6601, 0], ["Pt", "4a", 0, 0, 0.25]], "relaxed_in": "r²SCAN", "starting_structure": "a calculated one from the Alexandria database"}, "ground_state": {"method": "r²SCAN", "program": "dft", "energy_above_hull_meV_per_atom": 0, "magnetic_order": "none"}, "notes_on_the_results": {"notes": ["The free electrons' plasma energy is 2.54 eV (2.5 across c and 2.7 along c). The mean ε₁ first rises through zero at 0.10 eV, but with an ε₂ of 550 that is too damped to count as a plasmon. The lowest zero that is sharp, or has little loss, is the plasmon at 15.37 eV.", "Up to 8 eV, the mean ε₂ of the transitions between bands has a local peak of 12 at 4.8 eV. It is already over 1 at 0.3 eV, the lowest energy that is looked at, so no onset is given. A clear window, in which it stays under 1 just above the plasmon, is looked for only where the plasmon lies under 5 eV.", "The absorption of a small sphere of it in water has no strong, clear peak between 0.5 and 5 eV, but rises to 49 μm² per μm³ by 5 eV. The sphere's plasmon needs ε₁ near −3.5 and a small ε₂.", "From 2.74 eV to 3.13 eV, ε₁ is negative for one polarisation and positive for another, and that is the widest of several such stretches. But to count as hyperbolic it has to be larger in size than ε₂ in both, and no such range is 0.05 eV wide. Within that stretch it comes nearest at 2.96 eV, where ε is −2.2 + 14i across c and 2.5 + 16i along c.", "The remaining notes are on the crystal's structure and ground state.", "Learned potentials relaxed some other structures of this formula and put them higher, and DFT didn't calculate them, so one may still be lower."]}, "run_times": {"this_property": ["r²SCAN single point with independent-particle optics (6 atoms, 8×8×8 k-mesh, 109 bands, k·p interpolation between the k-points): 50 s on 4 vCPUs (AMD EPYC)."]}}